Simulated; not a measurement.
{"formula": "La2Ir4Sn3Sb", "space_group": "P-4m2", "property": "Mössbauer parameters", "of": {"nucleus": "193Ir"}, "method": {"name": "r²SCAN", "program": "dft", "known_error": "These runs use's own PAW data, which differ from the ground state's."}, "notes": ["Spin–orbit coupling is left out, which can move the gradients at and beside Ir, Sn and Sb. In our tests it moved some heavy elements' by next to nothing, and Bi's in Bi₂Se₃ by over half."], "values": {"sites": {"Ir1": {"isomer_shift_mm_per_s": -0.79, "quadrupole_splitting_mm_per_s": -0.35, "Vzz_1e21_V_per_m2": -2.29, "asymmetry": 0, "Vzz_axis": "along c"}, "Ir2": {"isomer_shift_mm_per_s": -0.79, "quadrupole_splitting_mm_per_s": -0.34, "Vzz_1e21_V_per_m2": -2.18, "asymmetry": 0, "Vzz_axis": "along c"}, "Ir3": {"isomer_shift_mm_per_s": 0.2, "quadrupole_splitting_mm_per_s": 1.05, "Vzz_1e21_V_per_m2": 6.25, "asymmetry": 0.76, "Vzz_axis": "at right angles to c"}}, "mean_isomer_shift_mm_per_s": -0.3}, "structure": {"cell": {"a": 4.523, "c": 10.721}, "sites": [["La", "2g", 0, 0.5, 0.25], ["Ir", "1a", 0, 0, 0], ["Ir", "1b", 0.5, 0.5, 0], ["Ir", "2g", 0, 0.5, 0.6268], ["Sn", "1c", 0.5, 0.5, 0.5], ["Sn", "2g", 0, 0.5, 0.8698], ["Sb", "1d", 0, 0, 0.5]], "relaxed_in": "r²SCAN", "starting_structure": "a calculated one from the Alexandria database"}, "ground_state": {"method": "r²SCAN", "program": "dft", "energy_above_hull_meV_per_atom": 8, "magnetic_order": "none"}, "notes_on_the_results": {"notes": ["The parameters are for atoms at rest. Velocities are for the γ ray of 73 keV. The splitting has the sign of eQVzz, for the ground level's tabulated quadrupole moment Q of +751 mb (Stone, IAEA, INDC(NDS)-0833, 2021). A site's number counts its element's sites in the structure's order.", "By Löwdin's projections in the DFT code, Ir1's d orbitals hold 8.18 electrons, and dxy + dx²−y² − (dxz + dyz)/2 − dz² is −0.20, with z along the axis of Vzz; Ir2's d orbitals hold 8.17 electrons, and dxy + dx²−y² − (dxz + dyz)/2 − dz² is −0.18, with z along the axis of Vzz; Ir3's d orbitals hold 8.25 electrons, and dxy + dx²−y² − (dxz + dyz)/2 − dz² is +0.05, with z along the axis of Vzz. These counts move charge from anions to cations, so they compare only between sites with like neighbours, and to about 0.03 electron. A positive imbalance makes Vzz more positive, but uneven p orbitals, which aren't counted, often outweigh it.", "The isomer shift is against Ir metal, from the density at the nucleus by a straight line that is fitted to the measured shifts of 7 sites. So few sites make the known error itself unsure, and five of them are complex ions, which we calculated in salts of our own choice."]}, "run_times": {"this_property": ["r²SCAN single point with electric field gradients (10 atoms, 1,800 k-points): 2.1 min on 4 vCPUs (Intel Xeon).", "r²SCAN single point with electric field gradients on a coarser k-mesh as a check (10 atoms, 784 k-points): 2.4 min on 4 vCPUs (Intel Xeon).", "r²SCAN single point (10 atoms, 384 k-points): 40 s on 4 vCPUs (AMD EPYC).", "Together these used 21 vCPU-minutes."]}}